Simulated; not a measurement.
{"formula": "ZnInCrS4", "space_group": "Imma", "property": "relaxed structure and formation energy", "method": {"name": "r²SCAN", "program": "dft", "known_error": "On compounds other than oxides and halides in our tests, it missed measured formation enthalpies by 0.06 eV per atom and volumes by 1.6% on average. Its competing phases and elements may have used any of our builds. Put on one zero, their energies agreed within 0.13 meV per atom in nine of ten, but about one magnetic run in fifty ended in another state."}, "notes": ["A learned potential took the relaxation's first steps, and DFT finished it. No distortion of lower symmetry was looked for, except any that an order of spins or orbitals brings, so the crystal may be unstable against one.", "The hull is built from a list of measured and predicted phases of these elements, in the same method. Most of those were relaxed by a learned potential and then loosely by DFT, which in a few left the potential's cell as it was.", "In our tests the cohesive energies of 22 transition metals missed by 0.4 eV per atom on average, and a compound carries its elements' errors in proportion.", "A label such as S1 counts that element's sites, in the structure's order.", "Our list of phases has no other structure of this formula, so none was compared.", "Its gap is called direct or indirect in the zone of the magnetic cell, which is twice as large as the crystal's primitive cell and folds its bands.", "r²SCAN can choose the wrong magnetic order, or give one to a crystal that really has none."], "caution": "Some of these results are doubtful; see the notes after them.", "values": {"formation_energy_eV_per_atom": -0.922, "energy_above_hull_meV_per_atom": 28, "cohesive_energy_eV_per_atom": 3.66, "band_gap_eV": 1.55, "gap_is_direct": false, "least_direct_gap_eV": 1.77, "density_g_per_cm3": 4.34, "volume_Å3_per_atom": 19.7, "magnetic_order": "antiferromagnetic", "kind_of_order_is_decided_in_this_method": true, "net_moment_μB_per_formula_unit": 0.0, "dimensions_of_bonding": 3, "is_polar": false, "nearest_neighbours_Å": {"Zn–S": 2.33, "Cr–S": 2.43, "In–S": 2.57}, "neighbours": {"Zn": "4 S (2 at 2.33 and 2 at 2.39 Å) [ZnS₄ tetrahedron, angles 103 to 114°]", "In": "6 S (4 at 2.57 and 2 at 2.61 Å) [InS₆ octahedron, angles 84 to 96°]", "Cr": "6 S (2 at 2.43 and 4 at 2.46 Å) [CrS₆ octahedron, angles 85 to 95°]", "S1": "1 Zn at 2.39 Å, 2 Cr at 2.46 Å and 1 In at 2.61 Å", "S2": "1 Zn at 2.33 Å, 1 Cr at 2.43 Å and 2 In at 2.57 Å"}, "shortest_distances_of_other_pairs_Å": {"Cr–Cr": 3.63, "In–Cr": 3.66, "In–In": 3.66}, "lowest_mixture_of_other_formulas": [{"formula": "ZnCr2S4", "space_group": "Fd-3m", "share_of_atoms": 0.5, "formation_energy_eV_per_atom": -1.072, "structure_is_from": "the Materials Project"}, {"formula": "In2S3", "space_group": "I4_1/amd", "share_of_atoms": 0.357, "formation_energy_eV_per_atom": -0.767, "structure_is_from": "the Materials Project"}, {"formula": "ZnS", "space_group": "F-43m", "share_of_atoms": 0.143, "formation_energy_eV_per_atom": -0.982, "structure_is_from": "the Materials Project"}], "energy_above_that_mixture_meV_per_atom": 28}, "structure": {"cell": {"a": 7.253, "b": 7.317, "c": 10.391}, "sites": [["Zn", "4e", 0, 0.25, 0.6232], ["In", "4a", 0, 0, 0], ["Cr", "4c", 0.25, 0.25, 0.25], ["S", "8h", 0, 0.0231, 0.2511], ["S", "8i", 0.2478, 0.25, 0.0164]], "relaxed_in": "r²SCAN", "before_relaxation": {"source": "a calculated one from the Alexandria database", "space_group": "Imma", "cell": {"a": 7.293, "b": 7.349, "c": 10.474}, "sites": [["Zn", "4e", 0, 0.25, 0.6228], ["In", "4a", 0, 0, 0], ["Cr", "4c", 0.25, 0.25, 0.25], ["S", "8h", 0, 0.0254, 0.2513], ["S", "8i", 0.2483, 0.25, 0.0186]]}}, "notes_on_the_results": {"notes": ["Through its 4 S, Zn shares corners with 6 In and 6 Cr. Through its 6 S, In shares edges with 2 In and 4 Cr, and corners with 6 Zn. Through its 6 S, Cr shares edges with 4 In and 2 Cr, and corners with 6 Zn.", "The formation energy is relative to hcp Zn, tetragonal In, antiferromagnetic bcc Cr and orthorhombic S₈.", "Without a U, the gap in r²SCAN of a compound with moments on an open d shell can be several times too narrow."]}, "run_times": {"relaxation_and_ground_state": ["The learned potential PET-OMat, first guess at the structure, which DFT may not use (14 atoms): 9 s on 4 vCPUs (AMD EPYC).", "r²SCAN single point, 8 runs: from 8 s (14 atoms, 48 k-points, light settings) to 21 s (28 atoms, 24 k-points, spin-polarised, light settings) on 4 vCPUs (AMD EPYC), summing to 2.1 min.", "r²SCAN single point, 7 runs (spin-polarised): from 8 s (28 atoms, 24 k-points, light settings) to 16 s (28 atoms, 72 k-points) on 16 vCPUs (AMD EPYC), summing to 87 s.", "r²SCAN relaxation (14 atoms, 48 k-points, spin-polarised, 5 steps): 11 s on 16 vCPUs (AMD EPYC).", "r²SCAN single point with band energies, 3 runs (28 atoms, 72 k-points, spin-polarised): from 17 s (bands at 7 k-points) to 32 s (bands at 44 k-points) on 16 vCPUs (AMD EPYC), summing to 74 s.", "Together these used 55 vCPU-minutes."]}}